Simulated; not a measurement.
{"formula": "Ca2Pt4Sn3Sb", "space_group": "P-4m2", "property": "orbital make-up of the electronic states", "method": {"name": "r²SCAN, with Löwdin's projections of the states", "program": "our DFT code", "known_error": "In our tests on 61 crystals, our DFT code and VASP agreed within 0.05 eV on a centre and 1 point on a share nine times in ten, but another choice of orbitals often changes a share by 10 to 60% of itself, and typically moves a centre by 0.1 eV, or by 0.3 for an early metal's d and 0.7 for a metal's p."}, "notes": ["Our DFT code projects the states on free atoms' orbitals, made orthogonal by Löwdin's method, and our own script averages over energy, so counts and shares are approximate.", "A shell's centre is the mean energy of the middle 80% of its filled states, over all its element's atoms, and its marks are the means around their 10% and 90% points. Its count includes its share of the bonds, so a formally empty shell has one too.", "Energies are from the Fermi level, and states are counted down to −12 eV, or −17 for Sn 5s, Sn 5p, Sb 5s and Sb 5p. A shell may have gaps between its marks, so its centre is a mean and needn't be a level. Weight in a distant band can pull a mark far out, and the centre too.", "Densities of states are of both spins, and are converged to about 5%, except beside narrow peaks and in dips. Those at the Fermi level are averaged over about 0.1 eV, so beside a steep edge they take in its tail.", "The rest of the states lies in shells that aren't named, such as most elements' outer s, or in no orbital, as between the atoms. Most metals' empty p shells aren't projected on, so their neighbours' counts and shares take in part of that weight.", "The empty d shell of Ca is projected on for the shares, and not for the counts.", "The d shell of Ca is wide enough to take in part of the neighbours' states, so its weight at the Fermi level can be too high.", "These states are calculated without spin–orbit coupling, which would split Pt 5d, Sb 5p and Sn 5p."], "values": {"filled_shells": {"Pt 5d": {"electrons_per_atom": 9.2, "centre_eV": -3.62, "lower_mark_eV": -5.3, "upper_mark_eV": -1.9}, "Sn 5s": {"electrons_per_atom": 1.5, "centre_eV": -7.91, "lower_mark_eV": -9.8, "upper_mark_eV": -1.9}, "Sn 5p": {"electrons_per_atom": 2.9, "centre_eV": -3.56, "lower_mark_eV": -6.2, "upper_mark_eV": -0.6}, "Sb 5s": {"electrons_per_atom": 1.7, "centre_eV": -10.12, "lower_mark_eV": -11.8, "upper_mark_eV": -3.1}, "Sb 5p": {"electrons_per_atom": 3.5, "centre_eV": -4.11, "lower_mark_eV": -7.3, "upper_mark_eV": -0.9}}, "states_at_the_fermi_level_per_eV_per_atom": 0.41, "mean_states_per_eV_per_atom_in_ranges_from_the_fermi_level": {"−1.5 to 0 eV": 0.45, "−0.3 to 0 eV": 0.4, "0 to 0.3 eV": 0.43, "0 to 1.5 eV": 0.38}, "shares_at_the_fermi_level_percent": {"Sn 5p": 34, "Pt 5d": 27, "Ca 3d": 15, "Sb 5p": 6, "Sn 5s": 5, "Sb 5s": 2, "the rest": 11}, "states_at_the_fermi_level_per_eV_per_atom_of_its_element": {"Ca 3d": 0.31, "Pt 5d": 0.27, "Sn 5s": 0.071, "Sn 5p": 0.46, "Sb 5s": 0.069, "Sb 5p": 0.25}}, "structure": {"cell": {"a": 4.63, "c": 10.524}, "sites": [["Ca", "2g", 0, 0.5, 0.2385], ["Pt", "1a", 0, 0, 0], ["Pt", "1b", 0.5, 0.5, 0], ["Pt", "2g", 0, 0.5, 0.6274], ["Sn", "1c", 0.5, 0.5, 0.5], ["Sn", "2g", 0, 0.5, 0.8753], ["Sb", "1d", 0, 0, 0.5]], "relaxed_in": "r²SCAN", "starting_structure": "a calculated one from the Alexandria database"}, "ground_state": {"method": "r²SCAN", "program": "our DFT code", "energy_above_hull_meV_per_atom": 98, "magnetic_order": "none"}, "notes_on_the_results": {"notes": ["Within 1.5 eV of the Fermi level the density of states, per eV and atom and averaged over about 0.1 eV, is highest (0.54) at −0.90 eV. Within 1.5 eV of the Fermi level it is lowest (0.26) at +1.30 eV."]}, "run_times": {"this_property": ["Our DFT code, r²SCAN single point with density of states, 2 runs (10 atoms, 256 k-points, 1,372-point k-mesh for the density of states): 40 to 41 s each on 16 vCPUs (AMD EPYC).", "Of these, the runs added for the analysis of the shells (methods run: r²SCAN) used 11 vCPU-minutes.", "Of these, the runs added for the analysis of the Fermi level (methods run: r²SCAN) used 11 vCPU-minutes.", "A calculation may also rest on runs that weren't added for it."]}}